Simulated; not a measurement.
{"formula": "Ir4Sn3Si", "space_group": "Pm", "property": "plasma frequency and Fermi velocity", "method": {"name": "r²SCAN", "program": "The DFT code and BoltzTraP2 26.3.1", "known_error": "In our tests on 28 metals, its plasma frequencies missed the measured ones by 13% in the median and were mostly too high, most of all in the magnets Fe and FeSn, at 1.7 and 2.6 times the measured."}, "notes": ["BoltzTraP2 interpolated the bands from 999 irreducible k-points. The sums over the Fermi surface are at 300 K, without spin–orbit coupling. The plasma frequency is Drude's, unscreened. All electrons are taken to have one mean free path λ, which isn't calculated. Correlations that make electrons heavier are left out."], "values": {"plasma_frequency_eV": 5.16, "rms_fermi_velocity_1e5_m_per_s": 7.09, "resistivity_times_mean_free_path_1e-16_ohm_m2": 13.9, "lowest_plasma_frequency_eV": 3.62, "highest_plasma_frequency_eV": 6.03, "resistivity_times_mean_free_path_along_best_axis_1e-16_ohm_m2": 10.4, "resistivity_times_mean_free_path_along_worst_axis_1e-16_ohm_m2": 24.6}, "structure": {"cell": {"a": 5.702, "b": 3.857, "c": 6.585, "beta": 90.39}, "sites": [["Ir", "1a", 0, 0, 0], ["Ir", "1a", 0.4715, 0, 0.9626], ["Ir", "1b", 0.0018, 0.5, 0.5004], ["Ir", "1b", 0.4722, 0.5, 0.5588], ["Sn", "1a", 0.2716, 0, 0.3323], ["Sn", "1a", 0.7651, 0, 0.6591], ["Sn", "1b", 0.7117, 0.5, 0.1709], ["Si", "1b", 0.2038, 0.5, 0.8454]], "relaxed_in": "r²SCAN", "starting_structure": "a calculated one from the Open Quantum Materials Database"}, "ground_state": {"method": "r²SCAN", "program": "dft", "energy_above_hull_meV_per_atom": 92, "magnetic_order": "none"}, "notes_on_the_results": {"notes": ["The plasma frequency is 6.03 eV along b, 5.52 along c and 3.62 along a, with a root mean square of 5.16. On their own k-mesh, these sums have 0.37 states per eV and atom at the Fermi level.", "The resistivity times λ is 10.4 × 10⁻¹⁶ Ω m² along b, 12.7 normal to the ab plane and 24.6 along a, with a harmonic mean of 13.9."]}, "run_times": {"this_property": ["r²SCAN single point with band energies, 5 runs (8 atoms, 300 k-points): from 14 s (bands at 140 k-points) to 44 s (bands at 999 k-points) on 16 vCPUs, summing to 2.5 min.", "BoltzTraP2, band interpolation and Boltzmann transport, 3 runs (8 atoms, 4 bands): from 6 s (371 irreducible k-points) to 8 s (999 irreducible k-points) on 4 vCPUs (AMD EPYC), summing to 21 s.", "Together these used 41 vCPU-minutes."]}}